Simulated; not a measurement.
{"formula": "V2Co3Pt4", "space_group": "C2/m", "property": "magnetocrystalline anisotropy and orbital moments", "method": {"name": "r²SCAN with spin–orbit coupling, in the projected form, by second variation, summed by tetrahedra, without the spins' canting", "program": "dft", "known_error": "On 20 ferromagnetic metals in our tests, given their measured structures and orders, it had the measured easy direction for 16 and the anisotropy constant within a factor of two for 10, but another order can reverse its sign. r²SCAN has no unique form for spins that can tilt. On 60 random magnets with small cells, in the DFT code but with smearing, older PAW data and coarser k-meshes, the spin–orbit part in its multicollinear form, which we trust less, differed from the projected form's by a median of 21%, and had the other sign for 6."}, "notes": ["The anisotropy field is 2K/M, the magnetic hardness is √(K/μ₀M²), and the bound on the energy product is for a coercivity as large as that field.", "With so heavy an element, second variation can be a third off a self-consistent result.", "The anisotropy is for 0 K, and includes the dipolar energy. We haven't tested the orbital moments against measurements.", "The remaining notes are on the crystal's structure and ground state.", "r²SCAN puts the magnetic metals Cr, Fe and Co too low in energy beside many of their compounds, so one that has been made can seem unstable, most of all where that element is among its competing phases.", "r²SCAN can give a metal moments that are too large, or that the real one lacks, and can choose the wrong order."], "values": {"anisotropy_constant_MJ_per_m3": 0.7, "anisotropy_energy_meV_per_magnetic_atom": 0.11, "easy_axis": "[0.37 0 1]", "hard_axis": "[1 0 −0.08]", "direction_is_clear_of_the_k_point_error": true, "anisotropy_field_T": 4.1, "magnetic_hardness_parameter": 2.21, "bound_on_the_energy_product_kJ_per_m3": 36, "spin_magnetisation_T": 0.42, "orbital_moments_μB": {"spins along [0.37 0 1]": {"V": -0.012, "Co1": 0.063, "Co2": 0.063, "Pt1": 0.043, "Pt2": 0.034}, "spins along b": {"V": -0.015, "Co1": 0.052, "Co2": 0.069, "Pt1": 0.035, "Pt2": 0.038}}}, "structure": {"cell": {"a": 8.423, "b": 3.828, "c": 7.907, "beta": 109.03}, "sites": [["V", "4i", 0.3236, 0, 0.7638], ["Co", "2a", 0, 0, 0], ["Co", "4i", 0.3396, 0, 0.449], ["Pt", "4i", 0.0131, 0, 0.3333], ["Pt", "4i", 0.336, 0, 0.111]], "relaxed_in": "r²SCAN", "starting_structure": "a calculated one from the Alexandria database"}, "ground_state": {"method": "r²SCAN", "program": "dft", "energy_above_hull_meV_per_atom": 56, "magnetic_order": "ferrimagnetic"}, "notes_on_the_results": {"notes": ["In the calculated order, spins are opposed in all of the Co2–V pairs at 2.54 Å and in none of the Co2–Co2 pairs at 2.56 Å. An element's sites are numbered as they come in the structure. The real crystal's pattern can be another.", "Spin–orbit coupling is added to the collinear state by second variation. In r²SCAN the spin moments within atomic spheres are V −0.81, Co1 2.01, Co2 1.95, Pt1 0.15, Pt2 0.15 μB. The magnetic atoms are taken to be those of V, Co1 and Co2.", "The easiest direction is [0.37 0 1]. Spins along b cost 0.105 meV per magnetic atom more, and along [1 0 −0.08], the hardest, 0.242. The barrier between the first two is K = 0.70 MJ/m³, to within about 0.05 from the k-points and how they are summed.", "In meV per magnetic atom, the energy along b less that along [0.37 0 1] is made of +0.098 from spin–orbit coupling in second variation with smearing, +0.014 from removing the smearing and −0.007 from the dipolar fields between the atoms (without a sample's shape). Half the change in each element's spin–orbit energy is V +0.005, Co −0.062, Pt +0.152. That splits what two elements cause together equally between them, and would add up to the first part if second order were exact.", "Orbital moments are means over a site's atoms, projected on orthogonalised (Löwdin) atomic orbitals, in second variation, and positive where parallel to the atom's spin.", "The dipolar part is summed over the spin density of the run without spin–orbit coupling. It leaves out each atom's field on itself, taking an atom to be all the points that lie nearest to it.", "In its projected form, r²SCAN sees the spin density only along the direction that is being tested, so a tilt of the spins away from that direction has no exchange field. Symmetry lets the spins cant when they lie along some of these directions. The projected form leaves out the energy of that canting, which can exceed the whole anisotropy, and reverse its sign.", "The finest k-mesh has 10,935 points. The directions' energies are summed on it by tetrahedra, which have no smearing but converge more slowly with the k-mesh. The density, the spin and orbital moments and the elements' shares have a Gaussian smearing of 0.1 eV. The PAW data and the cutoff, of 627 eV, are the defaults of the DFT code."]}, "run_times": {"this_property": ["r²SCAN single point (9 atoms, 405 k-points, spin-polarised): 39 s on 8 vCPUs (Intel Xeon).", "NumPy and SciPy, dipolar sum over the spin density: 4 s on 8 vCPUs (Intel Xeon).", "r²SCAN single point with force-theorem magnetic anisotropy, continued from the converged state, 2 runs (9 atoms, 405 k-points, spin-polarised): 5.2 min (3,240-point k-mesh for the non-self-consistent bands) and 14 min (10,935-point k-mesh for the non-self-consistent bands) on 8 vCPUs (Intel Xeon).", "Together these used 2.7 vCPU-hours."]}}